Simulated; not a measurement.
{"formula": "Ca3Hf2TiAs6", "space_group": "C2/m", "property": "electric field gradients and quadrupole couplings", "method": {"name": "r²SCAN", "program": "dft", "known_error": "In our tests on 74 crystals, 83 quadrupole couplings of various elements lay typically 10% from the measured ones, and within 25% four times in five, though small ones can be far off."}, "notes": ["The gradients are for atoms at rest. Vzz is the tensor's principal value of largest size. A coupling is the size of eQVzz/h, for the isotope's tabulated quadrupole moment Q (Stone, IAEA, INDC(NDS)-0833, 2021). A site's number counts its element's sites in the structure's order.", "Spin–orbit coupling is left out, which can move the gradients at and beside Hf. In our tests it moved some heavy elements' by next to nothing, and Bi's in Bi₂Se₃ by over half."], "caution": "Some of these results are doubtful; see the notes after them.", "values": {"sites": {"Ca1": {"Vzz_1e21_V_per_m2": 0.54, "asymmetry": 0.2, "isotope": "43Ca", "quadrupole_coupling_size_MHz": 0.538, "highest_NQR_line_MHz": 0.115}, "Ca2": {"Vzz_1e21_V_per_m2": -0.28, "asymmetry": 0.38, "isotope": "43Ca", "quadrupole_coupling_size_MHz": 0.28, "highest_NQR_line_MHz": 0.059}, "Hf": {"Vzz_1e21_V_per_m2": -4.98, "asymmetry": 0.01, "isotope": "177Hf", "quadrupole_coupling_size_MHz": 406, "highest_NQR_line_MHz": 86.9}, "Ti": {"Vzz_1e21_V_per_m2": -1.26, "asymmetry": 0.03, "isotope": "49Ti", "quadrupole_coupling_size_MHz": 7.52, "highest_NQR_line_MHz": 1.61}, "As1": {"Vzz_1e21_V_per_m2": 3.52, "asymmetry": 0.68, "Vzz_axis": "at 13° to its shortest bond (to Ti)", "isotope": "75As", "quadrupole_coupling_size_MHz": 26.4, "highest_NQR_line_MHz": 14.2}, "As2": {"Vzz_1e21_V_per_m2": 3.38, "asymmetry": 0.68, "Vzz_axis": "at 13° to its shortest bond (to Ti)", "isotope": "75As", "quadrupole_coupling_size_MHz": 25.4, "highest_NQR_line_MHz": 13.6}}}, "structure": {"cell": {"a": 6.758, "b": 11.71, "c": 7.118, "beta": 108.48}, "sites": [["Ca", "2a", 0, 0, 0], ["Ca", "4g", 0, 0.3317, 0], ["Hf", "4h", 0, 0.1663, 0.5], ["Ti", "2d", 0, 0.5, 0.5], ["As", "4i", 0.2474, 0, 0.721], ["As", "8j", 0.2365, 0.3367, 0.7202]], "relaxed_in": "r²SCAN", "starting_structure": "a calculated one from the Alexandria database"}, "ground_state": {"method": "r²SCAN", "program": "dft", "energy_above_hull_meV_per_atom": 7, "magnetic_order": "none"}, "notes_on_the_results": {"notes": ["By Löwdin's projections, As1's p orbital along the axis of Vzz holds 1.32 electrons, and the two across it 1.36 each on average; As2's p orbital along the axis of Vzz holds 1.32 electrons, and the two across it 1.36 each on average. These counts move charge from anions to cations, so they compare only between sites with like neighbours, and to about 0.03 electron. In our tests an imbalance of under 0.2 electron followed the gradient poorly.", "At Ca1, Ca2, Hf and Ti, a coarser mesh of k-points may change the gradient by up to a quarter, or by 0.04 × 10²¹ V/m² where it is small."]}, "run_times": {"this_property": ["r²SCAN single point with electric field gradients, 2 runs (12 atoms): 17 s (360 k-points) and 37 s (800 k-points) on 16 vCPUs (AMD EPYC).", "r²SCAN single point (12 atoms, 360 k-points): 26 s on 16 vCPUs (AMD EPYC).", "Together these used 21 vCPU-minutes."]}}